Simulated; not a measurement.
{"formula": "CaAs2O6", "space_group": "P-31m", "property": "point defect", "of": {"defect": "Si on As's site"}, "method": {"name": "r²SCAN supercell at one k-point, searched from several starting structures in PBEsol, corrected for its size, and set against HSE06's band edges", "program": "VASP 6.6.1, with our DFT code for the band edges and the permittivity, and pydefect 0.10.1 for the correction", "known_error": "Twenty-four acceptors' levels were 0.26 eV from measured ones on average, and mostly too deep, and localised holes were up to 0.8 eV too deep; formation energies were 0.5 eV off for Schottky and Frenkel pairs, nearly all in halides, and a like calculation of neutral oxygen vacancies was 0.8 eV off."}, "notes": ["Charges from +3 to −1 were calculated, in a supercell of 72 atoms whose images lie 9.7 Å apart. There, at one mean-value k-point, away from Γ, VASP relaxed 13 defect structures with PBEsol, and then, with r²SCAN, the best at each charge that the defect held. A relaxation stops, often at its first step in the second functional, once it is predicted to gain under 4 meV more in the first or 8 meV in the second, and that gain is counted. One that runs out of steps may have up to 50 meV left. The size correction (after Kumagai and Oba) uses a static permittivity of 7.0 to 11.1 by axis.", "The remaining notes are on the crystal's structure and ground state.", "The gap in r²SCAN is typically 20 to 30% too narrow, by our tests."], "caution": "Some of these results are doubtful; see the notes after them.", "structure": {"cell": {"a": 4.841, "c": 5.098}, "sites": [["Ca", "1a", 0, 0, 0], ["As", "2d", "1/3", "2/3", 0.5], ["O", "6k", 0.3769, 0, 0.2981]], "relaxed_in": "r²SCAN", "starting_structure": "a calculated one from the Materials Project"}, "values": {"host_band_gap_eV": 5.71, "stable_charges": [0, -1], "further_charges_may_be_stable": true, "transition_levels": [{"charges": "0/-1", "above_valence_band_eV": 1.92, "below_conduction_band_eV": 3.79, "kind": "hole localised at the defect"}], "formation_energy_with_fermi_level_at_valence_band_top_eV": {"0": 2.03, "-1": 3.95}, "formation_energy_with_fermi_level_in_mid_gap_eV": 1.1, "growth_for_these_energies": {"favours_the_defect": "most", "chemical_potentials_from_elements_at_0_K_eV": {"Si": -6.86, "As": -2.14}, "in_equilibrium_with": ["O₂ gas at 1000 K and 1 bar", "solid Ca₂As₂O₇ (structure by analogy)", "solid SiO₂ from the Materials Project"]}, "unpaired_electrons": {"0": 1, "-1": 0}, "capture_of_a_carrier": {"charge_before": 0, "captures": "electron", "zero_phonon_line_eV": 3.79, "relaxation_energy_eV": 1.31, "mean_phonon_energy_meV": 67, "huang_rhys_factor": 19.5, "classical_barrier_to_nonradiative_capture_eV": 1.17, "emission_peak_if_radiative_eV": 2.48, "emission_width_at_300_K_eV": 0.75}}, "ground_state": {"method": "r²SCAN", "program": "our DFT code", "energy_above_hull_meV_per_atom": 0, "magnetic_order": "none"}, "notes_on_the_results": {"notes": ["Aligned by the mean electrostatic potential, HSE06's valence-band top lies 0.85 eV below r²SCAN's, and its conduction-band bottom 0.41 eV above r²SCAN's, whose gap is 4.45 eV with the supercell's settings. Unless it is said below, a deep level stays put while those edges move, so its depth changes by that edge's shift.", "At the level (0/−1) the hole is localised on a single O (one with 1 As, 1 Ca and 1 Si neighbours). Its energy is taken from the orbital that it empties, in the distorted cell with that orbital filled, since r²SCAN would spread it out, and moves with the valence-band top from r²SCAN to HSE06. It isn't known whether the defect can turn positive, since no starting structure put a second hole into the first one's distortion.", "At a charge of −1, it has 6 O at 1.79 Å, where As had 6 O at 1.84 Å. At a charge of 0 the defect has the localised hole. 70% of its orbital is on one O, with 19% on another O nearby. The first O's bond to Si, of 1.80 Å, lengthens by 0.06 Å, its bond to As, of 1.80 Å, lengthens by 0.14 Å, and its bond to Ca, of 2.33 Å, lengthens by 0.12 Å.", "At a charge of 0 the defect can capture an electron from the conduction-band bottom, which frees 3.79 eV. The atoms then move, by 2.1 amu^½ Å in mass-weighted distance, and give 1.31 eV to phonons, so the emission peaks at 2.48 eV. Of that relaxation, 0.42 eV is the correction for the cell's size, mostly for the ions' polarisation beyond it. The motion and its forces are only those within the cell. By the forces that set off that motion, the phonons' mean energy is 67 meV, and so the Huang–Rhys factor is 20. That makes the band 0.70 eV wide at half its height in the cold, and 0.75 eV at 300 K. The two states' parabolas cross 1.2 eV up, which is the classical barrier to capture without light. Any error in HSE06's gap passes into these energies. Stiff modes rule the phonons' mean energy, so the Huang–Rhys factor is a lower bound. The electron is taken from its band's edge, though by this method it first traps itself in this crystal, by 0.44 eV, which would lower the zero-phonon line by as much. In our tests in GaN, this method's emission peaks were 0.15 to 0.9 eV too low.", "At a charge of +1, r²SCAN's own state would be stable. It is left out, since this method can't put a further hole's energy on the same footing as the trapped first one's, so the defect may well turn positive.", "These further numbers aren't settled. A state at a charge of +1 isn't counted, since this method can't put a further, loosely held hole on the same footing as the trapped first one. If it is counted, then by r²SCAN's own states, at +3, +2, +1, 0 and −1, without the trapped one, (+1/0) lies 0.88 eV above the valence-band top.", "By this method a hole also traps itself in the perfect crystal, by 0.88 eV, so no more than the rest of its depth binds it to the defect.", "O₂ is taken as no richer than at 1000 K and 1 bar, and all else is at 0 K. With the Fermi level less than 1.76 eV below the conduction-band bottom its energy is below zero, so it would form until it had pushed the Fermi level back.", "Only the nearest neighbours are listed, so longer bonds may be left out. HSE06 often makes so wide a gap too narrow, by a few tenths of an eV or, in the widest, by over 2 eV, so levels may lie further from one edge or both than is given, and one just inside the true gap may be missed. The edges' error also passes into the formation energies of charged states, and of those with a shallow or localised carrier."]}, "run_times": {"this_property": ["Our DFT code, r²SCAN single point (9 atoms, 5×5×5 k-mesh): 6 s on 4 vCPUs (AMD EPYC).", "Our DFT code, HSE06 single point with band energies (9 atoms, 4×4×4 k-mesh, bands at 4 k-points): 21 s on 16 vCPUs (AMD EPYC).", "Our DFT code, r²SCAN single point with band energies (9 atoms, 6×6×6 k-mesh, bands at 4 k-points): 7 s on 4 vCPUs (AMD EPYC).", "Our DFT code, r²SCAN DFPT Γ-point phonons, permittivity and Born charges with their ground state (9 atoms, 5×5×5 k-mesh, further k-points of its own for the field's response): 11 s on 16 vCPUs (AMD EPYC).", "pydefect, finite-size charge corrections, 22 runs: 2 to 4 s each on 4 vCPUs, summing to 54 s.", "Its runs, timed or not, include those on the perfect crystal, and any on an element, but not those behind its hull of competing phases."]}}